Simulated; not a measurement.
{"material": "ZrC on InGaAs₂(001)", "family": "semiconductors under one contact", "design": {"semiconductor": "InGaAs2", "face": "(001)", "contact": "ZrC"}, "name": "ZrC on InGaAs₂(001)", "semiconductor": "InGaAs2", "semiconductor_face": "(001)", "contact": "ZrC", "contact_structure": "rock salt", "contact_space_group": "Fm-3m", "spin": "none, so any magnetic order is left out", "terminating_element": null, "segregated_element": null, "method": "Periodic cells of alternating semiconductor and contact, each with two interfaces and its own orientation of the contact, which takes the strain. The learned potential PET-MAD chose each cell's endings and arrangement. Our DFT code then relaxed all but the semiconductor's middle in r²SCAN (PAW, 480 eV). A barrier joins r²SCAN's Fermi level to the bulk's HSE06 band edges through the electrostatic potential in that middle, with spin–orbit coupling in the valence edge. It and the interface energy are means of the cell's two interfaces. The interface energy is against the bulk semiconductor and the strained contact, whose strain energy is the learned potential's, at the chemical potentials given, which are in the middle of any range that is left free, and against the pure element for any added atoms. That with no reservoir has each cell at the potentials that favour it least, of those that the two crystals allow with the difference between the two mixed elements held as given. A relaxation has settled once its forces are under 0.12 eV/Å and the next step promises under 0.03 eV, or once they are under 0.35 eV/Å and two steps have gained under 0.03 eV.", "check_against_measurements": {"summary": "The calculated electron barriers were compared with 84 published values, for cleanly laid metals and a few silicides on 16 semiconductors, and their difference between two semiconductors under one contact was 0.42 eV off (root mean square), or 0.38 eV without two partly finished cases. Diamond, SiC, GaN and ZnO were then set aside, as their barriers had been 0.6 to 1.2 eV off in separate checks of changing the contact, and on the other eleven it was 0.30 eV off, against 0.58 eV for predicting none, with barriers that were 0.16 eV too low on average, and nearly 0.4 eV on ZnS, ZnTe and CdTe. The difference between two contacts on one III–V crystal was worse than predicting none, and so was that between two nitrides or other such compounds on Si or Ge. On Ge, counting a later comparison, six of the seven contacts that were calculated under 0.35 eV measure 0.49 to 0.60. The ordered alloys, InAs, GaSb, AlSb, AlP, BP, BAs, BeTe, CdSe, the polar faces of CdS, compound contacts on any of these but Si and Ge, hole barriers, interface energies and the effect of changing the face are unchecked.", "properties": {"electron barrier": {"bar": "missed, with an error in a change of 0.42 eV, against a bar of 0.40 and 1.50 for predicting no change, once two partly finished cases are counted", "least_change_taken_as_resolved": "0.45 eV"}}, "failed": {"a barrier's change between two contacts on one III–V crystal": "an error in a change of 0.22 eV, against a bar of 0.40 and 0.17 for predicting no change", "a barrier's change between two nitrides or other such compounds on Si or Ge": "an error in a change of 0.36 eV, against a bar of 0.40 and 0.26 for predicting no change"}}, "notes": ["arsenic's chemical potential is against its layers as r²SCAN relaxed them, which lie much further apart than in grey arsenic", "every interface is clean and at 0 K; the search lets the outer 3 to 4 Å of each crystal mix, which for a reactive metal can take up most or all of the contact, as that may be only 11 Å thick", "the search is short and can miss the lowest arrangement, and the barriers have no image lowering or band bending", "the k-mesh is shifted to leave out the zone's centre, so states at a band's very edge aren't sampled; a negative barrier means that the Fermi level lies in the band, and its size is rough", "VASP supplied the band edges' small steps from the k-mesh to the true extrema, and the spin–orbit shift", "the two mixed elements' chemical potentials differ as the energies of formation of InAs and GaAs do, or as nearly as the contact allows", "InGaAs₂ is an ordered crystal, which stands for the alloy with equal parts"], "caution": "Some of these results are doubtful; see the notes after them.", "electron_barrier_eV": -0.4, "hole_barrier_eV": 0.92, "hse06_band_gap_eV": 0.52, "interface_energy_J_per_m2": 0.28, "interface_energy_with_no_reservoir_J_per_m2": 1.33, "values_are": "means over the cells", "cells_without_a_result": 0, "barrier_standard_error_eV": 0.1, "barrier_standard_error_is": "from the 0.14 eV by which such a contact's cells usually scatter", "chemical_potentials_against_the_elements_eV": {"In": -0.36, "Ga": -0.49, "As": -0.36, "Zr": -1.07, "C": -1.07}, "cells": [{"contact_face": "(111)", "contact_strains_percent": [1.8, -2.0], "area_angstrom2": 86.3, "formula": "C45As41Ga20In19Zr56", "electron_barrier_eV": -0.36, "hole_barrier_eV": 0.88, "interface_energy_J_per_m2": 0.4, "depth_of_the_deepest_atom_whose_bonding_differs_from_the_bulks_angstrom": 5.9, "k_mesh": [6, 2, 1], "largest_force_eV_per_angstrom": 0.105, "relaxation_settled": true, "thickest_mixed_layer_angstrom": 1.6, "contact_atoms": 101, "contact_atoms_over_3.6_angstrom_from_the_semiconductors": 78, "structure_from_the_learned_potential": {"lattice_angstrom": [[4.154, 4.154, 0.0], [-12.462, 8.308, 0.0], [2.566, -2.396, 39.154]], "species": ["Zr", "Zr", "Zr", "Zr", "Zr", "Zr", "Zr", "Zr", "Zr", "C", "C", "C", "C", "C", "C", "C", "C", "C", "Zr", "Zr", "Zr", "Zr", "Zr", "Zr", "Zr", "Zr", "Zr", "As", "As", "As", "As", "As", "As", "In", "In", "Zr", "In", "Ga", "Ga", "Ga", "Ga", "Ga", "As", "As", "As", "As", "As", "In", "In", "In", "In", "In", "As", "As", "As", "As", "As", "Ga", "Ga", "Ga", "Ga", "Ga", "As", "As", "As", "As", "As", "In", "In", "In", "In", "In", "As", "As", "As", "As", "As", "Ga", "Ga", "Ga", "Ga", "Ga", "As", "As", "As", "As", "As", "In", "In", "In", "In", "In", "As", "As", "As", "As", "As", "Ga", "Ga", "Ga", "Zr", "In", "Ga", "Ga", "As", "As", "As", "As", "As", "Zr", "Zr", "Zr", "Zr", "Zr", "Zr", "Zr", "Zr", "Zr", "C", "C", "C", "C", "C", "C", "C", "C", "C", "Zr", "Zr", "Zr", "Zr", "Zr", "Zr", "Zr", "Zr", "Zr", "C", "C", "C", "C", "C", "C", "C", "C", "C", "Zr", "Zr", "Zr", "Zr", "Zr", "Zr", "Zr", "Zr", "Zr", "C", "C", "C", "C", "C", "C", "C", "C", "C", "Zr", "Zr", "Zr", "Zr", "Zr", "Zr", "Zr", "Zr", "Zr", "C", "C", "C", "C", "C", "C", "C", "C", "C"], "cartesian_positions_angstrom": [[-7.884, 10.179, -14.321], [-11.134, 9.254, -14.327], [-8.811, 6.953, -14.309], [2.246, 4.178, -14.321], [-6.509, 4.642, -14.298], [-5.58, 7.878, -14.293], [-0.05, 6.477, -14.291], [-0.98, 3.256, -14.294], [-3.286, 5.552, -14.282], [-9.284, 8.775, -12.869], [-8.35, 12.014, -12.883], [-6.059, 9.737, -12.825], [-6.966, 6.501, -12.83], [-3.732, 7.415, -12.836], [-4.662, 4.16, -12.838], [-11.603, 11.102, -12.845], [-1.454, 5.041, -12.801], [-2.391, 1.862, -12.806], [-10.643, 7.445, -11.666], [-9.728, 10.65, -11.736], [-1.87, 6.943, -11.676], [-7.441, 8.333, -11.636], [-5.145, 6.021, -11.639], [-4.2, 9.278, -11.633], [-0.551, 1.382, -11.691], [0.4, 4.601, -11.573], [-2.822, 3.688, -11.597], [-5.495, 7.989, -9.687], [-6.421, 4.482, -9.736], [-10.064, 12.306, -9.598], [-0.232, 6.403, -9.089], [-8.962, 7.2, -9.449], [-1.031, 3.131, -9.59], [-7.872, 10.402, -9.184], [-3.155, 5.846, -9.167], [-6.674, 6.359, -8.068], [1.219, 1.388, -9.248], [-8.677, 8.716, -7.284], [-4.112, 4.163, -7.324], [-4.662, 8.937, -7.454], [-0.113, 0.086, -7.336], [-0.077, 4.371, -7.591], [-10.572, 8.278, -5.848], [-6.26, 4.223, -6.05], [-6.549, 8.287, -5.947], [1.958, 4.17, -6.024], [-2.028, 4.15, -5.966], [-6.231, 10.385, -4.323], [-2.077, 6.231, -4.323], [-6.231, 6.231, -4.323], [-10.385, 10.385, -4.323], [-2.077, 2.077, -4.323], [-8.308, 6.231, -2.726], [0.0, 6.231, -2.726], [-4.154, 6.231, -2.726], [-8.308, 10.385, -2.726], [0.0, 2.077, -2.726], [-8.308, 8.308, -1.363], [-4.154, 4.154, -1.363], [-4.154, 8.308, -1.363], [0.0, 0.0, -1.363], [0.0, 4.154, -1.363], [-10.385, 8.308, 0.0], [-6.231, 4.154, 0.0], [-6.231, 8.308, 0.0], [2.077, 4.154, 0.0], [-2.077, 4.154, 0.0], [-6.231, 10.385, 1.597], [-2.077, 6.231, 1.597], [-6.231, 6.231, 1.597], [-10.385, 10.385, 1.597], [-2.077, 2.077, 1.597], [-8.308, 6.231, 3.195], [0.0, 6.231, 3.195], [-4.154, 6.231, 3.195], [-8.308, 10.385, 3.195], [0.0, 2.077, 3.195], [-8.308, 8.308, 4.557], [-4.154, 4.154, 4.557], [-4.154, 8.308, 4.557], [0.0, 0.0, 4.557], [0.0, 4.154, 4.557], [-10.354, 8.274, 5.942], [-6.236, 4.171, 5.968], [-6.242, 8.33, 5.965], [2.07, 4.155, 5.925], [-2.089, 4.111, 5.903], [-2.045, 6.174, 7.465], [-10.326, 10.371, 7.48], [-2.256, 2.061, 7.519], [-6.323, 6.27, 7.569], [-6.168, 10.395, 7.59], [-0.061, 2.256, 8.859], [-4.139, 6.149, 8.98], [-8.245, 10.495, 9.153], [-8.335, 6.164, 9.324], [-0.094, 6.089, 9.288], [-0.008, 0.212, 10.206], [-4.021, 8.098, 10.352], [-4.393, 4.193, 10.336], [-0.126, 3.075, 11.329], [-7.829, 9.835, 11.665], [-8.365, 6.886, 11.727], [0.256, 5.919, 11.839], [2.323, 4.243, 11.923], [-6.295, 4.295, 11.938], [-2.526, 4.042, 11.942], [-5.772, 7.857, 11.983], [-10.859, 9.214, 12.012], [-3.535, 7.3, 14.033], [-4.443, 4.01, 14.053], [-8.15, 11.966, 14.061], [-6.73, 6.345, 14.046], [-5.838, 9.606, 14.084], [-9.106, 8.651, 14.102], [-2.121, 1.802, 14.117], [1.146, 2.698, 14.127], [-1.198, 4.955, 14.138], [-4.89, 5.884, 15.202], [-3.982, 9.102, 15.216], [-1.683, 6.832, 15.241], [-7.208, 8.212, 15.242], [-10.455, 7.302, 15.254], [-9.49, 10.525, 15.263], [-0.279, 1.315, 15.283], [0.657, 4.549, 15.3], [-2.593, 3.614, 15.333], [-3.064, 5.443, 16.72], [-7.675, 10.059, 16.714], [-5.372, 7.742, 16.708], [-6.292, 4.507, 16.712], [-8.59, 6.821, 16.719], [-10.905, 9.136, 16.741], [2.491, 4.07, 16.748], [0.178, 6.378, 16.749], [-0.744, 3.145, 16.758], [1.114, 2.685, 18.059], [-8.119, 11.914, 18.05], [-1.204, 4.994, 18.06], [-2.123, 1.762, 18.063], [-3.512, 7.302, 18.035], [-4.44, 4.071, 18.048], [-5.812, 9.598, 18.03], [-6.741, 6.371, 18.026], [-9.046, 8.673, 18.039], [-2.585, 3.612, 19.441], [0.648, 4.533, 19.443], [-4.892, 5.917, 19.421], [-1.663, 6.841, 19.43], [-7.197, 8.222, 19.418], [-3.967, 9.145, 19.418], [-9.504, 10.529, 19.432], [-10.427, 7.296, 19.424], [-0.274, 1.3, 19.444], [-0.733, 3.149, 20.8], [2.499, 4.071, 20.797], [-3.039, 5.46, 20.792], [0.191, 6.382, 20.797], [-5.345, 7.766, 20.78], [-6.269, 4.537, 20.785], [-7.654, 10.071, 20.784], [-8.576, 6.842, 20.781], [-10.886, 9.148, 20.792], [-4.414, 4.082, 22.149], [-1.186, 5.003, 22.156], [-6.723, 6.39, 22.137], [-3.49, 7.312, 22.141], [-9.036, 8.694, 22.139], [-5.803, 9.618, 22.135], [1.117, 2.694, 22.157], [-8.113, 11.926, 22.147], [-2.112, 1.771, 22.158], [-2.567, 3.62, 23.544], [0.661, 4.538, 23.543], [-4.872, 5.925, 23.528], [-1.643, 6.849, 23.535], [-7.185, 8.239, 23.521], [-3.95, 9.159, 23.522], [-9.501, 10.536, 23.538], [-10.423, 7.308, 23.526], [-0.27, 1.302, 23.544]]}, "structure_relaxed_in_r2scan": {"lattice_angstrom": [[4.154, 4.154, 0.0], [-12.462, 8.308, 0.0], [2.538, -2.422, 39.097]], "species": ["Zr", "Zr", "Zr", "Zr", "Zr", "Zr", "Zr", "Zr", "Zr", "C", "C", "C", "C", "C", "C", "C", "C", "C", "Zr", "Zr", "Zr", "Zr", "Zr", "Zr", "Zr", "Zr", "Zr", "As", "As", "As", "As", "As", "As", "In", "In", "Zr", "In", "Ga", "Ga", "Ga", "Ga", "Ga", "As", "As", "As", "As", "As", "In", "In", "In", "In", "In", "As", "As", "As", "As", "As", "Ga", "Ga", "Ga", "Ga", "Ga", "As", "As", "As", "As", "As", "In", "In", "In", "In", "In", "As", "As", "As", "As", "As", "Ga", "Ga", "Ga", "Ga", "Ga", "As", "As", "As", "As", "As", "In", "In", "In", "In", "In", "As", "As", "As", "As", "As", "Ga", "Ga", "Ga", "Zr", "In", "Ga", "Ga", "As", "As", "As", "As", "As", "Zr", "Zr", "Zr", "Zr", "Zr", "Zr", "Zr", "Zr", "Zr", "C", "C", "C", "C", "C", "C", "C", "C", "C", "Zr", "Zr", "Zr", "Zr", "Zr", "Zr", "Zr", "Zr", "Zr", "C", "C", "C", "C", "C", "C", "C", "C", "C", "Zr", "Zr", "Zr", "Zr", "Zr", "Zr", "Zr", "Zr", "Zr", "C", "C", "C", "C", "C", "C", "C", "C", "C", "Zr", "Zr", "Zr", "Zr", "Zr", "Zr", "Zr", "Zr", "Zr", "C", "C", "C", "C", "C", "C", "C", "C", "C"], "cartesian_positions_angstrom": [[-7.851, 10.212, -14.33], [-11.097, 9.287, -14.34], [-8.786, 6.982, -14.308], [2.274, 4.204, -14.338], [-6.485, 4.668, -14.295], [-5.546, 7.908, -14.297], [-0.024, 6.516, -14.296], [-0.952, 3.29, -14.31], [-3.257, 5.589, -14.292], [-9.248, 8.81, -12.866], [-8.325, 12.051, -12.872], [-6.022, 9.783, -12.822], [-6.934, 6.544, -12.811], [-3.703, 7.447, -12.814], [-4.655, 4.189, -12.828], [-11.564, 11.14, -12.852], [-1.407, 5.073, -12.808], [-2.354, 1.904, -12.808], [-10.606, 7.49, -11.649], [-9.701, 10.69, -11.719], [-1.833, 6.97, -11.645], [-7.402, 8.39, -11.643], [-5.122, 6.062, -11.632], [-4.166, 9.3, -11.61], [-0.521, 1.422, -11.703], [0.427, 4.625, -11.6], [-2.788, 3.744, -11.61], [-5.486, 8.011, -9.655], [-6.357, 4.514, -9.719], [-9.948, 12.354, -9.621], [-0.225, 6.495, -9.074], [-8.927, 7.276, -9.493], [-1.025, 3.212, -9.634], [-7.834, 10.403, -9.194], [-3.199, 5.834, -9.154], [-6.73, 6.369, -8.074], [1.206, 1.473, -9.22], [-8.692, 8.787, -7.287], [-4.122, 4.229, -7.272], [-4.687, 8.943, -7.396], [-0.139, 0.247, -7.298], [-0.13, 4.45, -7.596], [-10.576, 8.275, -5.852], [-6.265, 4.206, -6.023], [-6.597, 8.28, -5.929], [1.925, 4.178, -6.027], [-2.023, 4.148, -5.942], [-6.231, 10.385, -4.323], [-2.077, 6.231, -4.323], [-6.231, 6.231, -4.323], [-10.385, 10.385, -4.323], [-2.077, 2.077, -4.323], [-8.308, 6.231, -2.726], [0.0, 6.231, -2.726], [-4.154, 6.231, -2.726], [-8.308, 10.385, -2.726], [0.0, 2.077, -2.726], [-8.308, 8.308, -1.363], [-4.154, 4.154, -1.363], [-4.154, 8.308, -1.363], [0.0, 0.0, -1.363], [0.0, 4.154, -1.363], [-10.385, 8.308, 0.0], [-6.231, 4.154, 0.0], [-6.231, 8.308, 0.0], [2.077, 4.154, 0.0], [-2.077, 4.154, 0.0], [-6.231, 10.385, 1.597], [-2.077, 6.231, 1.597], [-6.231, 6.231, 1.597], [-10.385, 10.385, 1.597], [-2.077, 2.077, 1.597], [-8.308, 6.231, 3.195], [0.0, 6.231, 3.195], [-4.154, 6.231, 3.195], [-8.308, 10.385, 3.195], [0.0, 2.077, 3.195], [-8.308, 8.308, 4.557], [-4.154, 4.154, 4.557], [-4.154, 8.308, 4.557], [0.0, 0.0, 4.557], [0.0, 4.154, 4.557], [-10.352, 8.258, 5.936], [-6.241, 4.168, 5.949], [-6.245, 8.332, 5.956], [2.075, 4.136, 5.903], [-2.091, 4.097, 5.88], [-2.009, 6.161, 7.453], [-10.326, 10.355, 7.488], [-2.264, 2.038, 7.514], [-6.345, 6.263, 7.573], [-6.163, 10.382, 7.629], [-0.066, 2.284, 8.826], [-4.132, 6.143, 8.933], [-8.261, 10.534, 9.169], [-8.322, 6.154, 9.368], [-0.091, 6.071, 9.286], [-0.032, 0.275, 10.18], [-3.988, 8.066, 10.362], [-4.374, 4.187, 10.305], [-0.09, 3.242, 11.316], [-7.817, 9.791, 11.653], [-8.481, 6.9, 11.795], [0.181, 5.99, 11.926], [2.321, 4.321, 11.921], [-6.256, 4.294, 11.928], [-2.53, 4.085, 11.963], [-5.714, 7.812, 12.01], [-10.954, 9.276, 12.044], [-3.543, 7.306, 14.03], [-4.439, 4.01, 14.053], [-8.13, 11.953, 14.057], [-6.716, 6.335, 14.041], [-5.841, 9.603, 14.072], [-9.106, 8.671, 14.067], [-2.093, 1.808, 14.123], [1.148, 2.704, 14.122], [-1.189, 4.966, 14.17], [-4.888, 5.896, 15.218], [-3.981, 9.104, 15.226], [-1.684, 6.828, 15.258], [-7.198, 8.211, 15.23], [-10.449, 7.314, 15.236], [-9.501, 10.524, 15.279], [-0.268, 1.308, 15.289], [0.68, 4.576, 15.289], [-2.583, 3.618, 15.329], [-3.062, 5.453, 16.739], [-7.671, 10.058, 16.73], [-5.367, 7.75, 16.717], [-6.286, 4.516, 16.722], [-8.585, 6.825, 16.723], [-10.888, 9.146, 16.748], [2.509, 4.069, 16.76], [0.186, 6.383, 16.769], [-0.738, 3.14, 16.784], [1.117, 2.692, 18.041], [-8.11, 11.918, 18.031], [-1.196, 4.998, 18.048], [-2.117, 1.767, 18.05], [-3.504, 7.307, 18.024], [-4.437, 4.076, 18.028], [-5.809, 9.605, 18.014], [-6.74, 6.378, 18.011], [-9.035, 8.681, 18.024], [-2.581, 3.614, 19.437], [0.652, 4.536, 19.434], [-4.888, 5.923, 19.411], [-1.661, 6.847, 19.422], [-7.194, 8.225, 19.404], [-3.963, 9.148, 19.402], [-9.497, 10.534, 19.425], [-10.422, 7.301, 19.41], [-0.268, 1.304, 19.434], [-0.731, 3.156, 20.774], [2.505, 4.076, 20.772], [-3.038, 5.464, 20.767], [0.193, 6.39, 20.773], [-5.342, 7.77, 20.759], [-6.267, 4.541, 20.762], [-7.652, 10.078, 20.758], [-8.572, 6.85, 20.76], [-10.879, 9.155, 20.767], [-4.414, 4.086, 22.112], [-1.181, 5.007, 22.118], [-6.718, 6.391, 22.093], [-3.49, 7.316, 22.102], [-9.032, 8.698, 22.093], [-5.795, 9.624, 22.09], [1.118, 2.7, 22.117], [-8.111, 11.931, 22.107], [-2.109, 1.777, 22.12], [-2.567, 3.626, 23.511], [0.658, 4.544, 23.508], [-4.868, 5.932, 23.497], [-1.643, 6.854, 23.507], [-7.18, 8.247, 23.49], [-3.945, 9.164, 23.487], [-9.5, 10.548, 23.504], [-10.419, 7.314, 23.496], [-0.269, 1.312, 23.505]]}}, {"contact_face": "(111)", "contact_strains_percent": [5.8, 1.8], "area_angstrom2": 51.8, "formula": "C25As27Ga13In12Zr30", "electron_barrier_eV": -0.43, "hole_barrier_eV": 0.95, "interface_energy_J_per_m2": 0.16, "k_mesh": [6, 4, 1], "largest_force_eV_per_angstrom": 0.06, "relaxation_settled": true, "thickest_mixed_layer_angstrom": 0.0, "contact_atoms": 55, "contact_atoms_over_3.6_angstrom_from_the_semiconductors": 40, "structure_from_the_learned_potential": {"lattice_angstrom": [[4.154, 4.154, 0.0], [-8.308, 4.154, 0.0], [-2.703, 3.45, 40.913]], "species": ["Zr", "Zr", "Zr", "Zr", "Zr", "C", "C", "C", "C", "C", "Zr", "Zr", "Zr", "Zr", "Zr", "As", "As", "As", "In", "In", "In", "As", "As", "As", "Ga", "Ga", "Ga", "As", "As", "As", "In", "In", "In", "As", "As", "As", "Ga", "Ga", "Ga", "As", "As", "As", "In", "In", "In", "As", "As", "As", "Ga", "Ga", "Ga", "As", "As", "As", "In", "In", "In", "As", "As", "As", "Ga", "Ga", "Ga", "Ga", "As", "As", "As", "Zr", "Zr", "Zr", "Zr", "Zr", "C", "C", "C", "C", "C", "Zr", "Zr", "Zr", "Zr", "Zr", "C", "C", "C", "C", "C", "Zr", "Zr", "Zr", "Zr", "Zr", "C", "C", "C", "C", "C", "Zr", "Zr", "Zr", "Zr", "Zr", "C", "C", "C", "C", "C"], "cartesian_positions_angstrom": [[-4.427, 5.977, -16.539], [-5.245, 2.655, -16.522], [1.419, 4.325, -16.522], [0.569, 1.007, -16.527], [-1.918, 3.506, -16.518], [-5.825, 4.591, -15.134], [3.329, 3.796, -15.045], [-2.445, 5.442, -15.025], [0.058, 2.943, -14.989], [-3.272, 2.128, -14.983], [-3.022, 7.398, -13.998], [-3.874, 4.078, -13.92], [1.993, 2.374, -13.913], [-1.397, 1.56, -13.901], [-0.491, 4.816, -13.892], [-5.92, 4.268, -11.883], [1.742, 4.202, -11.887], [-2.102, 4.025, -11.868], [-2.031, 6.244, -10.339], [2.07, 2.126, -10.22], [-2.093, 2.053, -10.157], [-4.109, 6.272, -8.718], [0.009, 2.056, -8.636], [-0.04, 6.228, -8.642], [-4.154, 4.183, -7.318], [0.024, -0.012, -7.27], [-0.009, 4.152, -7.27], [-6.211, 4.159, -5.929], [2.085, 4.15, -5.934], [-2.09, 4.154, -5.934], [-2.077, 6.231, -4.323], [2.077, 2.077, -4.323], [-2.077, 2.077, -4.323], [0.0, 6.231, -2.726], [-4.154, 6.231, -2.726], [0.0, 2.077, -2.726], [-4.154, 4.154, -1.363], [0.0, 0.0, -1.363], [0.0, 4.154, -1.363], [-6.231, 4.154, 0.0], [2.077, 4.154, 0.0], [-2.077, 4.154, 0.0], [-2.077, 6.231, 1.597], [2.077, 2.077, 1.597], [-2.077, 2.077, 1.597], [0.0, 6.231, 3.195], [-4.154, 6.231, 3.195], [0.0, 2.077, 3.195], [-4.154, 4.154, 4.557], [0.0, 0.0, 4.557], [0.0, 4.154, 4.557], [-6.251, 4.209, 5.944], [2.09, 4.083, 5.921], [-2.074, 4.165, 5.947], [-2.025, 2.014, 7.441], [-2.157, 6.287, 7.5], [2.044, 2.085, 7.631], [-4.137, 2.078, 8.919], [-4.182, 6.205, 9.205], [-0.047, 2.05, 9.212], [-0.198, 4.259, 10.237], [-4.044, 4.026, 10.283], [-4.331, 6.944, 11.56], [0.428, 1.616, 11.609], [1.728, 4.108, 11.737], [-5.95, 3.907, 11.781], [-2.118, 4.386, 11.813], [-3.54, 3.126, 13.82], [-0.199, 3.86, 13.827], [-2.658, 6.401, 13.835], [-6.01, 5.626, 13.889], [-1.024, 0.562, 13.942], [-0.728, 5.818, 14.932], [-1.619, 2.514, 14.958], [-4.07, 4.98, 14.97], [-7.375, 4.186, 15.016], [1.731, 3.364, 15.083], [1.184, 5.291, 16.444], [-2.128, 4.455, 16.45], [-5.454, 3.638, 16.455], [-4.606, 6.96, 16.483], [0.38, 1.979, 16.483], [-0.203, 3.905, 17.732], [-1.018, 0.579, 17.745], [-2.677, 6.391, 17.726], [-3.516, 3.079, 17.73], [-6.002, 5.563, 17.74], [-4.063, 5.01, 19.1], [-0.742, 5.844, 19.093], [1.754, 3.356, 19.107], [-7.386, 4.185, 19.109], [-1.575, 2.518, 19.094], [-2.128, 4.456, 20.427], [1.194, 5.285, 20.426], [-4.62, 6.951, 20.43], [-5.452, 3.627, 20.428], [0.365, 1.965, 20.431], [-6.003, 5.565, 21.759], [-2.682, 6.396, 21.755], [-0.195, 3.897, 21.747], [-1.022, 0.58, 21.754], [-3.512, 3.068, 21.748], [-4.073, 5.018, 23.128], [-0.743, 5.849, 23.118], [1.761, 3.346, 23.13], [-7.386, 4.173, 23.133], [-1.576, 2.511, 23.114]]}, "structure_relaxed_in_r2scan": {"lattice_angstrom": [[4.154, 4.154, 0.0], [-8.308, 4.154, 0.0], [-2.684, 3.476, 40.845]], "species": ["Zr", "Zr", "Zr", "Zr", "Zr", "C", "C", "C", "C", "C", "Zr", "Zr", "Zr", "Zr", "Zr", "As", "As", "As", "In", "In", "In", "As", "As", "As", "Ga", "Ga", "Ga", "As", "As", "As", "In", "In", "In", "As", "As", "As", "Ga", "Ga", "Ga", "As", "As", "As", "In", "In", "In", "As", "As", "As", "Ga", "Ga", "Ga", "As", "As", "As", "In", "In", "In", "As", "As", "As", "Ga", "Ga", "Ga", "Ga", "As", "As", "As", "Zr", "Zr", "Zr", "Zr", "Zr", "C", "C", "C", "C", "C", "Zr", "Zr", "Zr", "Zr", "Zr", "C", "C", "C", "C", "C", "Zr", "Zr", "Zr", "Zr", "Zr", "C", "C", "C", "C", "C", "Zr", "Zr", "Zr", "Zr", "Zr", "C", "C", "C", "C", "C"], "cartesian_positions_angstrom": [[-4.419, 5.983, -16.526], [-5.26, 2.666, -16.527], [1.412, 4.307, -16.526], [0.583, 0.995, -16.526], [-1.93, 3.497, -16.525], [-5.838, 4.59, -15.113], [3.334, 3.797, -15.033], [-2.445, 5.439, -15.023], [0.073, 2.966, -14.951], [-3.245, 2.147, -14.937], [-3.012, 7.409, -13.993], [-3.856, 4.102, -13.936], [2.016, 2.38, -13.92], [-1.39, 1.554, -13.911], [-0.499, 4.825, -13.902], [-5.88, 4.246, -11.873], [1.674, 4.213, -11.884], [-2.1, 4.022, -11.854], [-2.052, 6.235, -10.35], [2.068, 2.124, -10.254], [-2.089, 2.043, -10.169], [-4.125, 6.274, -8.695], [0.016, 2.055, -8.626], [-0.042, 6.226, -8.632], [-4.158, 4.179, -7.321], [0.022, -0.011, -7.269], [-0.008, 4.152, -7.276], [-6.212, 4.158, -5.917], [2.081, 4.152, -5.923], [-2.09, 4.155, -5.925], [-2.077, 6.231, -4.323], [2.077, 2.077, -4.323], [-2.077, 2.077, -4.323], [0.0, 6.231, -2.726], [-4.154, 6.231, -2.726], [0.0, 2.077, -2.726], [-4.154, 4.154, -1.363], [0.0, 0.0, -1.363], [0.0, 4.154, -1.363], [-6.231, 4.154, 0.0], [2.077, 4.154, 0.0], [-2.077, 4.154, 0.0], [-2.077, 6.231, 1.597], [2.077, 2.077, 1.597], [-2.077, 2.077, 1.597], [0.0, 6.231, 3.195], [-4.154, 6.231, 3.195], [0.0, 2.077, 3.195], [-4.154, 4.154, 4.557], [0.0, 0.0, 4.557], [0.0, 4.154, 4.557], [-6.252, 4.216, 5.927], [2.09, 4.071, 5.912], [-2.075, 4.157, 5.933], [-2.015, 2.004, 7.446], [-2.166, 6.286, 7.49], [2.038, 2.076, 7.659], [-4.144, 2.083, 8.887], [-4.168, 6.193, 9.209], [-0.061, 2.064, 9.223], [-0.195, 4.275, 10.228], [-4.019, 4.008, 10.294], [-4.365, 6.856, 11.6], [0.384, 1.593, 11.652], [1.731, 4.08, 11.728], [-5.92, 3.914, 11.794], [-2.089, 4.371, 11.811], [-3.557, 3.125, 13.838], [-0.196, 3.874, 13.846], [-2.656, 6.398, 13.842], [-6.011, 5.613, 13.906], [-1.043, 0.582, 13.959], [-0.742, 5.82, 14.939], [-1.613, 2.502, 14.966], [-4.08, 4.975, 14.973], [-7.388, 4.191, 15.006], [1.721, 3.356, 15.059], [1.178, 5.295, 16.48], [-2.133, 4.457, 16.468], [-5.453, 3.632, 16.481], [-4.604, 6.953, 16.498], [0.376, 1.976, 16.504], [-0.2, 3.901, 17.711], [-1.025, 0.585, 17.726], [-2.68, 6.395, 17.708], [-3.514, 3.073, 17.714], [-6.001, 5.566, 17.717], [-4.062, 5.011, 19.095], [-0.743, 5.85, 19.095], [1.759, 3.358, 19.101], [-7.385, 4.188, 19.099], [-1.573, 2.527, 19.09], [-2.121, 4.474, 20.403], [1.202, 5.294, 20.404], [-4.612, 6.961, 20.412], [-5.445, 3.636, 20.41], [0.376, 1.974, 20.406], [-5.994, 5.575, 21.713], [-2.674, 6.404, 21.71], [-0.182, 3.915, 21.708], [-1.017, 0.596, 21.714], [-3.501, 3.084, 21.713], [-4.053, 5.038, 23.106], [-0.731, 5.871, 23.092], [1.776, 3.367, 23.098], [-7.365, 4.204, 23.119], [-1.558, 2.533, 23.075]]}}], "notes_on_the_results": {"notes": ["at electron barriers under 0.17 eV the Fermi level is inside r²SCAN's own conduction band, whose electrons may hold the barrier up", "in 1 of its 2 cells the two crystals have mixed, so the interface isn't abrupt: the barrier there is that of the mixed layer found, and not of the contact's own crystal and face, and the interface energy includes the heat of that reaction, as far as this thin cell and short search let it go", "the search could add or remove atoms at the chemical potentials given, as if from a reservoir, and the interface energy includes what that gained; had the two crystals been their only source, with pure elements left over or the alloy's proportions shifted, the same cells would give 1.33 J/m², or less if those elements reacted in turn", "along (001) this ordered alloy is a stack of pure planes, and the search tried only three of each face's four endings, so which parent compound's layer meets the contact, and a surplus of up to a plane, may come from that limit or from only a slight preference", "the calculated gap is 0.2 to 0.4 eV narrower than the measured one"]}, "run_times": ["structure search with the learned potential PET-MAD, 5 runs (106 to 205 atoms): 461 to 835 s each on 16 vCPUs (AMD EPYC, Intel Xeon).", "r²SCAN relaxation in our DFT code, 2 runs (107 to 181 atoms): 86 to 294 s each on 16 vCPUs (AMD EPYC, Intel Xeon).", "r²SCAN single point in our DFT code (181 atoms): 251 s on 60 vCPUs (AMD EPYC).", "r²SCAN single point in our DFT code (107 atoms): 160 s on 16 vCPUs (AMD EPYC)."]}